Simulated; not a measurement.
{"formula": "CaNi2Zn3", "space_group": "P6/mmm", "property": "phonon-limited electrical resistivity", "method": {"name": "Harmonic phonons and their coupling to the electrons by linear response in r²SCAN, without spin–orbit coupling, and then the Boltzmann equation, whose result our own script scales to the converged plasma energy", "program": "dft", "known_error": "In our tests it gave 0.35 to 1.6 times the measured resistivities of 37 compounds, and typically 0.85 times."}, "notes": ["The mesh of phonons stands for a supercell 12 Å wide. The electrons' smearing of 0.4 eV, with which the phonons were calculated, can hide a weak charge-density wave. For the sums over the Fermi surface, the phonons and their coupling were interpolated onto a much denser mesh.", "The resistivity that is given without an axis is the inverse of the conductivity's mean over directions, the mean free path is a mean too, and the plasma energy a root mean square.", "In our tests on 20 superconductors, λ in r²SCAN was typically 1.5 times the value inferred from experiment."], "caution": "Some of these results are doubtful; see the notes after them.", "structure": {"cell": {"a": 8.886, "c": 4.047}, "sites": [["Ca", "1a", 0, 0, 0], ["Ca", "2d", "1/3", "2/3", 0.5], ["Ni", "6l", 0.1817, 0.3634, 0], ["Zn", "3f", 0.5, 0, 0], ["Zn", "6k", 0.2912, 0, 0.5]], "relaxed_in": "r²SCAN", "starting_structure": "a calculated one from the Materials Project"}, "values": {"resistivity_300K_microohm_cm": 17, "resistivity_by_axis_300K_microohm_cm": {"a": 28, "c": 9.8}, "resistivity_rise_300K_percent_per_K": 0.36, "resistivity_77K_microohm_cm": 2.8, "resistivity_of_8nm_wire_along_best_of_three_axes_300K_microohm_cm": 14, "current_weighted_mean_free_path_300K_nm": 7.6, "drude_lifetime_300K_fs": 13, "electronic_thermal_conductivity_by_wiedemann_franz_300K_W_per_m_K": 43, "plasma_energy_eV": 4.6, "plasma_energy_by_axis_eV": {"a": 3.6, "c": 6.2}, "root_mean_square_fermi_speed_1e6_m_per_s": 0.47, "states_of_both_spins_at_fermi_level_per_eV_per_atom": 0.56, "electron_phonon_coupling_lambda": 0.32, "transport_electron_phonon_coupling": 0.34, "phonon_energy_below_which_half_of_the_transport_coupling_lies_meV": 16, "phonon_energy_below_which_half_of_the_resistivity_at_77K_lies_meV": 15}, "ground_state": {"method": "r²SCAN", "program": "dft", "energy_above_hull_meV_per_atom": 0, "magnetic_order": "none"}, "notes_on_the_results": {"notes": ["The density of states is averaged over much less than 0.1 eV, and a mean over that range differs from it.", "In μΩ cm, the resistivity is 1207 times the transport coupling, λ_tr, over the square of the plasma energy in eV, times 0.96 for how fully 300 K excites the phonons, and times 0.93 for the rest: the current favours the states that scatter least, and the bands change within kT of the Fermi level. The rise with temperature and the value at 77 K are by Ziman's formula, which at 77 K lay 10 to 80% above the full Boltzmann equation in our tests.", "The wire is a square one along c, the best of three directions at right angles, whose walls scatter every electron diffusely. Wires in other directions may differ: in our two tests on cubic metals, they gave up to 7% more in NiAl, and about twice as much in ReO₃.", "The mean free path isn't scaled to the converged plasma energy, and its convergence with the mesh for the Fermi surface wasn't checked. With an eighth of the points on the mesh for the Fermi surface, the resistivity comes out within 1%, and the wire's differs by under 1%. The full mesh's density of states is within 3% of the converged one. The phonons' own mesh wasn't refined. At q = (0, 0, 0.5) and q = (0.5, 0, 0.5) in the reciprocal axes of the cell that is given, where a distortion would double the primitive cell, the phonons are merely interpolated, so an instability there could be missed."]}, "run_times": {"this_property": ["r²SCAN single point, 2 runs (18 atoms): 14 s (54 k-points) and 44 s (432 k-points) on 4 vCPUs (AMD EPYC).", "r²SCAN relaxation (18 atoms, 225 k-points, 4 steps): 13 s on 16 vCPUs (AMD EPYC).", "r²SCAN DFPT electron–phonon coupling with its ground state, Boltzmann resistivity and Eliashberg equations (18 atoms, 324 k-points, 12-point q-mesh, 6,144-point fine k- and q-mesh): 34 min on 60 vCPUs (Intel Xeon).", "Together these used 34 vCPU-hours."]}}